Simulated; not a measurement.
{"formula": "(Cl3)(AsF6)", "space_group": "P2_1/c", "property": "spin–orbit splittings at the band edges", "method": {"name": "r²SCAN with spin–orbit coupling", "program": "dft", "known_error": "In our tests on 11 semiconductors with no atom heavier than tellurium, r²SCAN's split-off energies were typically 5% under the measured ones (in Carrier and Wei, arXiv:cond-mat/0403409), while its gaps are usually too narrow, and its spin splittings have had only one test against measurement (Sakano et al., arXiv:1205.3005)."}, "notes": ["The bands, and so the gap, were made self-consistent with spin–orbit coupling, with no atom moved.", "The crystal has an inversion, which with time reversal keeps every level twofold, so no band's spins are split.", "Coordinates of k are in the reciprocal axes of the conventional cell.", "The remaining notes are on the crystal's structure and ground state.", "In a crystal of molecules, the gap in r²SCAN+rVV10 was typically 35 to 45% narrower than by G₀W₀ in our tests."], "caution": "The crystal's structure or ground state is in some doubt; see the notes after the results.", "values": {"r²SCAN_gap_without_the_coupling_eV": 2.64, "r²SCAN_gap_with_the_coupling_eV": 2.64, "valence_top_at": "zone-boundary point k = (0.5, 0, 0)", "conduction_bottom_at": "near k = (0.42, 0, 0)", "valence_spin_splitting_meV": 0, "valence_spin_splitting_coefficient_α_eV_Å": 0, "conduction_spin_splitting_meV": 0, "conduction_spin_splitting_coefficient_α_eV_Å": 0}, "structure": {"cell": {"a": 7.02, "b": 10.661, "c": 11.118, "beta": 125.1}, "sites": [["As", "4e", 0.1383, 0.213, 0.3217], ["Cl", "4e", 0.2469, 0.5921, 0.5576], ["Cl", "4e", 0.301, 0.535, 0.1646], ["Cl", "4e", 0.4317, 0.5792, 0.7762], ["F", "4e", 0.0089, 0.5813, 0.2896], ["F", "4e", -0.0166, 0.6789, 0.0808], ["F", "4e", 0.103, 0.6953, 0.7992], ["F", "4e", 0.2821, 0.1607, 0.9348], ["F", "4e", 0.2562, 0.2608, 0.7241], ["F", "4e", 0.3718, 0.1149, 0.4425]], "relaxed_in": "r²SCAN+rVV10", "starting_structure": "a calculated one from the Materials Cloud three-dimensional crystals database, as copied in the data set Massive Atomic Diversity"}, "ground_state": {"method": "r²SCAN+rVV10", "program": "dft", "energy_above_hull_meV_per_atom": 0, "magnetic_order": "none"}, "notes_on_the_results": {"notes": ["Without the coupling, neither edge is a threefold level that lies clear of the other bands, so no split-off energy is given.", "The remaining notes are on the crystal's structure and ground state.", "The crystal's relaxation moved far from the starting structure."]}, "run_times": {"this_property": ["r²SCAN single point (40 atoms, 16 k-points): 35 s on 4 vCPUs (Intel Xeon).", "r²SCAN single point (40 atoms, 60 k-points): 30 s on 16 vCPUs (Intel Xeon).", "r²SCAN single point with band energies, 3 runs (40 atoms, 16 k-points): from 18 s (bands at 10 k-points) to 56 s (bands at 69 k-points) on 16 vCPUs (Intel Xeon), summing to 1.7 min.", "r²SCAN+SOC single point with band energies (40 atoms, 16 k-points, with a search for the band edges over many further k-points): 47 s on 16 vCPUs (Intel Xeon).", "Together these used 50 vCPU-minutes."]}}